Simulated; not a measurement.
{"title": "the first reaction of Br₂ near the Si–Si chain bond of (*Si)(*SiF)₂SiF, on Si(110), with one F on each top Si atom", "sort": "an etchant's first reaction at a bond", "process": "chemical etching, by neutral molecules or atoms in a vacuum, with no ions, light or solvent", "equation": "the surface + Br₂(g) → Br (on its neighbour Si58) + Br (on the site's own Si49 and its neighbour Si56), with the surface's Si49–Si56 (the named bond) parted", "notation": "A star marks an atom that is bound to the rest of the solid, a dot a dangling bond, and (g) one molecule or atom in the gas.", "surface": "Si(110), with one F on each top Si atom. It was made from the H-ended face, with F in place of each H.", "molecules": ["Br₂, bromine"], "method": {"slab": "The slab was cut from the bulk crystal, with 5 atomic layers and an H-capped back. The lowest layer and its H are held. For this record DFT relaxed all but the 24 held atoms of the slab's 84 (Si₆₀H₁₂F₁₂), in a periodic cell of 11.53 by 10.87 Å at 90° (1.25 nm²) that is 27.5 Å high. The cell's sides and the held atoms' places were set beforehand, with our DFT code, another plane-wave PAW code.", "dft": "Plane-wave PAW DFT in VASP 6.6.1, with a cutoff of 500 eV, a 2×2 mesh of k-points shifted from Γ by 0.5 and 0.5 of a step, Gaussian smearing of 0.01 eV and a dipole correction. Each gas is one molecule in a box, at the same cutoff. The PAW datasets are VASP's Br_GW, F_GW_new, H_GW and Si, whose projectors are applied in real space on slabs. Structures were converged on r²SCAN+rVV10's own forces, to 0.03 eV/Å unless a doubt says otherwise, by our optimiser, in which a learned potential only chooses the next point. Each energy is then a single point from a fresh start, with its total moment held at a whole number. Where a closed shell on a slab had orbitals that polarise easily, or a narrow gap, a start with opposed moments was tried too, and a triplet if that won, if the gap was narrow or, in r²SCAN+rVV10, if one atom had filled and empty levels close together. A molecule with a small gap was tried at other total moments. Other methods began from r²SCAN+rVV10's moments, and on a slab kept an open shell's total. The lowest state is given, and that search can miss a lower one. The values in HSE06-D3(BJ), rev-vdW-DF2 and RPBE are such single points on r²SCAN+rVV10's structures, and not those methods' own minima or saddles. RPBE has no dispersion term, so can put a state that dispersion binds, as it does a large adsorbed molecule, far too high. Short launches in RPBE start each run, seed its spins, and print the charges of r²SCAN+rVV10's orbitals, which they then hold still. Their energies and forces, of which VASP can warn, aren't used. HSE06's exact exchange is on VASP's coarser grid (PRECFOCK = Fast), which by an estimate puts about 1% of such cases off by 0.02 to 0.05 eV, or over 10% of a small value.", "search": "Paths were searched with the potential PET-MAD (PET-MAD-S 1.6, learned from r²SCAN without spin), with D3(BJ) added. From 5 choices of reacting atoms it relaxed 112 poses with the bonds half made, tried to climb from 19 of them to saddles, and drove the bonds from 10 other starts, and found 11 paths, repeats included. The choices were of these sorts: end on; side on. 5 of the lowest paths were then tried in DFT. The record gives one that runs downhill from the gas if there is one, and otherwise the lowest, preferring those without side reactions. Each saddle has a negative curvature in DFT, and was followed down on both sides. A lower path, or another reaction altogether, may exist. Any barrier between the gas and the path's start wasn't searched for in DFT. Beside those counts, a second search from 40 new starts, with another learned potential, offered DFT two further paths. Paths that begin after some other reaction were refused.", "zero_point_terms": "They are harmonic, from the vibrations of 10 atoms at and around the reacting bonds, with all the others held. DFT's are from central differences of 0.03 Å, which soften the turning of an X–H, so that a free H₂'s or HF's reads up to about 200i cm⁻¹. "}, "known_errors": ["Where 17 saddles from the same search were set against experiments, mostly for small molecules on silicon and metals, r²SCAN+rVV10's energy from the gas was off by 0.38 eV on average (70% of their mean size), and too low in 16. Against seven measured activation energies of eliminations from silanes, halodisilanes and germanes in the gas, r²SCAN+rVV10 with zero-point terms was off by 0.18 eV on average (8%), and missed our mark on the changes between like reactions (0.28 eV off, or about 100% of their mean size). On those molecules ωB97M-V (7%) and CCSD(T) (5%) met our marks. The highest step of one atom's removal didn't predict the measured activation energies of eight whole etches of Si and SiO₂, and missed our mark. Three of those, all by halogens or their atoms, had a stage for which no path to a stable product was found, and the other five were off by 0.8 eV on average (about 80%). These checks, and any counts of repeated searches, are from calculations in our DFT code, another code. The quickest 26 of 28 steps that were searched afresh in both codes had the same sort of outcome, though in one a search found only a part of the path. Their r²SCAN+rVV10 barriers and other energies differed by a mean 0.018 eV (under 2%), and by at most 0.05 eV but for two reaction energies (0.13 and 0.28 eV), whose searches probably found different products. The other 2 weren't compared.", "In a random 44 steps with a whole barrier, a harder search from another seed moved that by a mean 0.04 eV (3%), and lowered no highest saddle by over 0.05 eV, but in two it found only a barrier 0.3 or 0.5 eV (5 or 48%) higher. Of eight with a partial or stray path, it lowered one by 1.05 eV (75% of those barriers' mean). Of 11 with no barrier, it gave a saddle in one. ", "Energies are electronic ones, extrapolated to no smearing, with no zero-point, thermal or entropy terms and no spin–orbit coupling. They hold for this slab and coverage, and the slab's size wasn't varied for this case.", "Only this bond was searched, so the etchant may react more easily at another. "], "doubts": ["Some of these results are doubtful; see the notes after them."], "reacting_bonds": {"mechanism_searched": "A search for the cleavage of just this bond found no path from the whole etchant and surface. So this one asked only for one Br–Br bond's parting beside it, and the equation tells what followed.", "how_the_search_began": "side on", "bonds_to_break": ["Br85–Br86"], "pairs_that_the_search_drew_together": ["Si49–Br85", "Si58–Br86"], "bonds_free_to_break_or_stay": ["Si49–Si58"]}, "outcome": "One saddle was found on the path.", "values": [{"quantity": "barrier", "definition": "The energy of the saddle less that of the path's start.", "eV": {"r²SCAN+rVV10": 0.98, "HSE06-D3(BJ)": 1.24, "rev-vdW-DF2": 0.99, "RPBE": 1.39}, "agreement": "The slab's 3 methods with dispersion span 0.26 eV, or 27% of r²SCAN+rVV10's value.", "zero_point_term_to_add_eV": {"r²SCAN+rVV10": 0.01}}, {"quantity": "saddle's energy from the gas", "definition": "The energy of the saddle less that of the reactants apart. It's negative where the saddle lies below the gas's level.", "eV": {"r²SCAN+rVV10": 0.66, "HSE06-D3(BJ)": 0.93, "rev-vdW-DF2": 0.71, "RPBE": 1.63}, "agreement": "The slab's 3 methods with dispersion agree on the sign, and span 0.27 eV, or 41% of r²SCAN+rVV10's value. RPBE, without dispersion, has the same sign as r²SCAN+rVV10.", "zero_point_term_to_add_eV": {"r²SCAN+rVV10": 0.01}}, {"quantity": "reverse barrier", "definition": "The energy of the saddle less that of the path's end.", "eV": {"r²SCAN+rVV10": 1.0, "HSE06-D3(BJ)": 1.06, "rev-vdW-DF2": 0.86, "RPBE": 0.6}, "agreement": "The slab's 3 methods with dispersion span 0.20 eV, or 20% of r²SCAN+rVV10's value.", "zero_point_term_to_add_eV": {"r²SCAN+rVV10": 0.0}}, {"quantity": "largest rise", "definition": "Each method's own largest rise from one state to a later one, between the reactants and the products, among the states that it calculated. In r²SCAN+rVV10 it's from the path's start to the saddle.", "eV": {"r²SCAN+rVV10": 0.98, "HSE06-D3(BJ)": 1.24, "rev-vdW-DF2": 0.99, "RPBE": 1.63}, "agreement": "The slab's 3 methods with dispersion span 0.26 eV, or 27% of r²SCAN+rVV10's value.", "zero_point_term_to_add_eV": {"r²SCAN+rVV10": 0.01}}, {"quantity": "adsorption energy", "definition": "The energy of the path's start less that of the reactants apart. It's negative where the gas binds, before it reacts. Only places near the reacting sites were searched.", "eV": {"r²SCAN+rVV10": -0.32, "HSE06-D3(BJ)": -0.31, "rev-vdW-DF2": -0.28, "RPBE": 0.24}, "agreement": "The slab's 3 methods with dispersion agree on the sign, and span 0.04 eV, or 12% of r²SCAN+rVV10's value. RPBE, without dispersion, has the opposite sign to r²SCAN+rVV10.", "zero_point_term_to_add_eV": {"r²SCAN+rVV10": 0.01}}, {"quantity": "reaction energy", "definition": "The energy of the path's end less that of the reactants apart. It's negative where the step releases energy. The product is the minimum in which this path ends, and may not be the lowest.", "eV": {"r²SCAN+rVV10": -0.35, "HSE06-D3(BJ)": -0.13, "rev-vdW-DF2": -0.15, "RPBE": 1.03}, "agreement": "The slab's 3 methods with dispersion agree on the sign, and span 0.22 eV, or 63% of r²SCAN+rVV10's value. RPBE, without dispersion, has the opposite sign to r²SCAN+rVV10.", "zero_point_term_to_add_eV": {"r²SCAN+rVV10": 0.01}}], "rate_constants": {"about": "log₁₀ of rates in s⁻¹ over one saddle at one site, by harmonic transition-state theory. Each takes its method's energies, and r²SCAN+rVV10's quantum vibrations of the atoms that the zero-point terms cover, with those under 50 cm⁻¹ raised to that. The spread is that of the methods with dispersion. It isn't the whole error, since tunnelling, other paths, anharmonic motion and the other atoms' entropy are left out. None is given where a barrier is too low for the theory, or from a molecule that the method binds by under 3kT. They haven't been checked against measurements, and aren't rates of growth or etching.", "tables": [{"of": "From the gas over the saddle. It's for a free site and an ideal gas at 1 Torr, and holds while adsorbed molecules mostly desorb again. None is given where they would mostly fill the site.", "rates": [{"celsius": 25, "log10_per_second": {"r²SCAN+rVV10": -10.3, "HSE06-D3(BJ)": -14.9, "rev-vdW-DF2": -11.2, "RPBE": -26.9}, "spread_in_decades": 4.6}, {"celsius": 250, "log10_per_second": {"r²SCAN+rVV10": -5.2, "HSE06-D3(BJ)": -7.8, "rev-vdW-DF2": -5.7, "RPBE": -14.6}, "spread_in_decades": 2.6}, {"celsius": 600, "log10_per_second": {"r²SCAN+rVV10": -2.3, "HSE06-D3(BJ)": -3.9, "rev-vdW-DF2": -2.6, "RPBE": -8.0}, "spread_in_decades": 1.6}]}, {"of": "From the path's start over the saddle. The molecule can desorb instead, so this doesn't rank gases by how readily they react.", "rates": [{"celsius": 25, "log10_per_second": {"r²SCAN+rVV10": -4.9, "HSE06-D3(BJ)": -9.4, "rev-vdW-DF2": -5.2, "RPBE": null}, "spread_in_decades": 4.5}, {"celsius": 250, "log10_per_second": {"r²SCAN+rVV10": 2.2, "HSE06-D3(BJ)": -0.4, "rev-vdW-DF2": 2.0, "RPBE": null}, "spread_in_decades": 2.6}, {"celsius": 600, "log10_per_second": {"r²SCAN+rVV10": 5.9, "HSE06-D3(BJ)": 4.4, "rev-vdW-DF2": 5.8, "RPBE": null}, "spread_in_decades": 1.5}]}, {"of": "Backwards from the path's end over the saddle.", "rates": [{"celsius": 25, "log10_per_second": {"r²SCAN+rVV10": -4.6, "HSE06-D3(BJ)": -5.6, "rev-vdW-DF2": -2.2, "RPBE": 2.1}, "spread_in_decades": 3.4}, {"celsius": 250, "log10_per_second": {"r²SCAN+rVV10": 2.7, "HSE06-D3(BJ)": 2.2, "rev-vdW-DF2": 4.1, "RPBE": 6.6}, "spread_in_decades": 1.9}, {"celsius": 600, "log10_per_second": {"r²SCAN+rVV10": 6.6, "HSE06-D3(BJ)": 6.3, "rev-vdW-DF2": 7.4, "RPBE": 8.9}, "spread_in_decades": 1.1}]}]}, "states": {"about": "All of these are r²SCAN+rVV10's, unless a key names another method. An atom's number is its place in the cell, and a bonded neighbour is any atom within about 1.3 times the sum of the covalent radii, which at a saddle can be a mere contact. Energies count from the surface before the step, with any arriving gas far away. An imaginary wavenumber is from DFT's curvature along a direction that the optimiser's model gave, so its size is roughly a lower limit. A slab's gap and edges are those of the whole thin slab at its k-points, surface states and underside included, so they aren't the material's own. Those points omit Γ, so they can overstate even the slab's gap, and serve only to compare states. Where a molecule has no bound empty level, its LUMO is a state of its box. The dipole is the whole cell's, and is positive where its positive end is on top. Bader's charges are left out where their basins were doubtful, and on a slab with covalent bonds between like atoms, where their signs can mislead. Hirshfeld's are on another scale, and are usually several times smaller. ", "in_order": [{"state": "the surface before the step", "is": "a minimum", "lengths_Å": {"Si49–Si58": 2.35}, "bonded_neighbours_Å": {"Si49": "F73 1.61, Si56 2.35, Si58 2.35, Si46 2.36", "Si58": "F82 1.61, Si51 2.34, Si49 2.35, Si40 2.36"}, "hirshfeld_charges_e": {"Si49": 0.18, "Si58": 0.18}, "gap_eV": {"r²SCAN+rVV10": 2.0, "HSE06-D3(BJ)": 2.43}, "band_edges_from_the_vacuum_eV": {"r²SCAN+rVV10": {"highest_filled": -7.02, "lowest_empty": -5.02}, "HSE06-D3(BJ)": {"highest_filled": -7.36, "lowest_empty": -4.93}}, "dipole_e_Å": -1.22}, {"state": "the arriving gas", "is": "a molecule of Br₂", "lengths_Å": {"Br85–Br86": 2.29}, "bonded_neighbours_Å": {"Br85": "Br86 2.29", "Br86": "Br85 2.29"}, "hirshfeld_charges_e": {"Br85": 0.0, "Br86": 0.0}, "homo_lumo_gap_eV": {"r²SCAN+rVV10": 2.64, "HSE06-D3(BJ)": 3.7}}, {"state": "the path's start", "is": "a minimum", "energy_eV": -0.32, "lengths_Å": {"Br85–Br86": 2.29, "Si49–Br85": 4.03, "Si58–Br86": 6.78, "Si49–Si58": 2.34}, "bonded_neighbours_Å": {"Si49": "F73 1.61, Si58 2.34, Si56 2.35, Si46 2.36", "Si58": "F82 1.61, Si49 2.34, Si51 2.34, Si40 2.36", "Br85": "Br86 2.29", "Br86": "Br85 2.29"}, "hirshfeld_charges_e": {"Si49": 0.17, "Si58": 0.17, "Br85": 0.05, "Br86": 0.05}, "gap_eV": {"r²SCAN+rVV10": 1.99, "HSE06-D3(BJ)": 2.43}, "dipole_e_Å": -1.09}, {"state": "the saddle", "is": "a saddle", "energy_eV": 0.66, "lengths_Å": {"Br85–Br86": 2.72, "Si49–Br85": 2.29, "Si58–Br86": 4.04, "Si49–Si58": 2.32}, "bonded_neighbours_Å": {"Si49": "F73 1.60, Br85 2.29, Si58 2.32, Si46 2.38", "Si58": "F82 1.60, Si49 2.32, Si51 2.33, Si40 2.34", "Br85": "Si49 2.29, Si56 2.44, Br86 2.72", "Br86": "Br85 2.72"}, "hirshfeld_charges_e": {"Si49": 0.22, "Si58": 0.16, "Br85": 0.19, "Br86": -0.3}, "gap_eV": {"r²SCAN+rVV10": 1.07, "HSE06-D3(BJ)": 1.48}, "dipole_e_Å": -1.76, "other_bonds_since_the_reactants": "Si56–Br85 formed, and Si49–Si56 parted"}, {"state": "the path's end", "is": "a minimum", "energy_eV": -0.35, "lengths_Å": {"Br85–Br86": 3.6, "Si49–Br85": 2.43, "Si58–Br86": 2.35, "Si49–Si58": 2.31}, "bonded_neighbours_Å": {"Si49": "F73 1.60, Si58 2.31, Si46 2.39, Br85 2.43", "Si58": "F82 1.64, Si49 2.31, Si51 2.35, Si40 2.46, Br86 2.35", "Br85": "Si56 2.32, Si49 2.43", "Br86": "Si58 2.35"}, "hirshfeld_charges_e": {"Si49": 0.22, "Si58": 0.12, "Br85": 0.15, "Br86": -0.11}, "gap_eV": {"r²SCAN+rVV10": 1.75, "HSE06-D3(BJ)": 2.18}, "dipole_e_Å": -1.14, "other_bonds_since_the_reactants": "Si56–Br85 formed, and Si49–Si56 parted"}]}, "structures": {"about": "Positions in Å of the reacting groups and the atoms that hold them, with the vacuum along +z. The minima and saddles are r²SCAN+rVV10's. The slab is periodic in its plane, so two bonded atoms may be printed a cell apart.", "the path's start": "Si40 7.68 6.79 12.96; Si46 5.76 2.73 12.96; Si49 5.77 4.08 14.89; Si51 9.61 4.08 14.88; Si56 3.85 5.42 14.91; Si58 7.69 5.43 14.88; F73 5.84 3.10 16.17; F82 7.69 6.37 16.18; Br85 3.84 4.13 18.43; Br86 1.90 5.35 18.47", "the saddle": "Si40 7.72 6.79 12.91; Si46 5.71 2.73 12.97; Si49 6.18 3.86 15.02; Si51 9.65 4.09 14.90; Si56 3.54 5.63 14.95; Si58 7.81 5.51 14.86; F73 6.65 2.56 15.81; F82 7.75 6.56 16.06; Br85 5.01 4.84 16.73; Br86 6.91 4.31 18.61", "the path's end": "Si40 7.72 6.68 13.02; Si46 5.76 2.76 12.98; Si49 6.31 3.90 15.01; Si51 9.53 4.08 14.85; Si56 3.31 5.69 14.91; Si58 7.81 5.63 15.24; F73 6.57 2.64 15.96; F82 7.56 7.20 15.66; Br85 4.66 4.78 16.56; Br86 8.10 5.17 17.52"}, "notes_on_the_results": {"doubts": ["By the path's end, Si49–Si56 parted too. The search didn't ask for that, and the energies include it.", "Another proposed path, which might be lower, came to nothing in DFT. The etchant had already reacted where the path began."]}, "run_times": ["r²SCAN+rVV10 relaxation in VASP, with the learned potential PET-MAD choosing the steps (84 atoms): 653 s on 16 vCPUs (AMD EPYC).", "r²SCAN+rVV10 single point in VASP, after a rough start in RPBE, 12 runs (84 to 86 atoms): 214 to 1,404 s each on 32 vCPUs (AMD EPYC, Intel Xeon).", "search for the step's paths with the learned potential PET-MAD and D3(BJ), 2 runs (86 atoms): 993 to 4,086 s each on 16 vCPUs (AMD EPYC).", "starts for a second search with the learned potential PET-MAD and D3(BJ), 2 runs (86 atoms): 179 to 213 s each on 8 vCPUs (AMD EPYC, Intel Xeon).", "searches for saddles and their ends with a learned potential, and not DFT, 2 runs (86 atoms): 74 to 155 s each on one shared H100.", "single points on a second search's paths with the learned potential PET-MAD and D3(BJ), 2 runs (86 atoms): 29 to 43 s each on 4 vCPUs (AMD EPYC, Intel Xeon).", "r²SCAN+rVV10 relaxation in VASP, with the learned potential PET-MAD choosing the steps, 8 runs (84 to 86 atoms): 302 to 846 s each on 32 vCPUs (AMD EPYC, Intel Xeon).", "r²SCAN+rVV10 relaxation of a molecule in VASP, with the learned potential PET-MAD choosing the steps (2 atoms): 223 s on 8 vCPUs (AMD EPYC).", "r²SCAN+rVV10 single point of a molecule in VASP, after a rough start in RPBE (2 atoms): 199 s on 8 vCPUs (AMD EPYC).", "r²SCAN+rVV10 search for saddles and their ends in VASP, with the learned potential PET-MAD choosing the steps, 2 runs (86 atoms): 6,686 to 38,668 s each on 32 vCPUs (AMD EPYC).", "search for the lowest product with the learned potential PET-MAD and D3(BJ) (86 atoms): 410 s on 16 vCPUs (AMD EPYC).", "rev-vdW-DF2 single point of a molecule in VASP, after a rough start in RPBE (2 atoms): 129 s on 8 vCPUs (Intel Xeon).", "RPBE single point of a molecule in VASP, after a rough start in RPBE (2 atoms): 41 s on 8 vCPUs (AMD EPYC).", "HSE06-D3(BJ) single point of a molecule in VASP, after a rough start in RPBE (2 atoms): 54 s on 8 vCPUs (Intel Xeon).", "rev-vdW-DF2 single point in VASP, after a rough start in RPBE, 7 runs (84 to 86 atoms): 227 to 733 s each on 16 vCPUs (AMD EPYC, Intel Xeon).", "RPBE single point in VASP, after a rough start in RPBE, 7 runs (84 to 86 atoms): 191 to 382 s each on 16 vCPUs (AMD EPYC, Intel Xeon).", "HSE06-D3(BJ) single point in VASP, after a rough start in RPBE, 7 runs (84 to 86 atoms): 865 to 16,893 s each on 32 vCPUs (AMD EPYC, Intel Xeon).", "r²SCAN+rVV10 force constants by finite differences in VASP, 7 runs (84 to 86 atoms): 5,090 to 7,953 s each on 32 vCPUs (AMD EPYC).", "r²SCAN+rVV10 force constants by finite differences in VASP (2 atoms): 281 s on 8 vCPUs (AMD EPYC).", "search for open lines to the bond with the learned potential PET-MAD and D3(BJ) (86 atoms): 235 s on 16 vCPUs (Intel Xeon).", "r²SCAN+rVV10 search for a direct attack in VASP, with the learned potential PET-MAD choosing the steps (86 atoms): 3,483 s on 32 vCPUs (AMD EPYC).", "search for an intact product with the learned potential PET-MAD and D3(BJ) (86 atoms): 194 s on 16 vCPUs (Intel Xeon)."]}